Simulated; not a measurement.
{"formula": "PtSn6Sb", "space_group": "C2/m", "property": "Bader charges", "method": {"name": "r²SCAN, with Bader's analysis of the density", "program": "our DFT code", "known_error": "In our tests on over 100 crystals, our DFT code's and VASP's mean charges of an element differed by 0.01 e in the median, and by about 0.3 e at most, in perchlorates, where our DFT code's match a calculation with all the electrons."}, "notes": ["Sites are numbered by element in the order of the structure's list, and are given only where an element's atoms differ by 0.05 e or more.", "A Bader charge is not an oxidation state: in a salt it's usually smaller, and in an alloy it also counts how the atoms share the space.", "Our own script averages the atoms' charges, and gives any maximum of the density on a bond between two like atoms of a non-metal or metalloid to those atoms.", "Electrons between the atoms, as in an electride, count as an atom's unless the density has a maximum there.", "The values leave out spin–orbit coupling.", "The remaining notes are on the crystal's structure and ground state.", "r²SCAN puts grey tin, the reference for Sn, about 0.1 eV per atom too far below white tin, the metal (against the real difference in Mehl et al., arXiv:2010.07168). So a metal's formation energy can be about 0.1 eV too high for each Sn atom, as our fit to measured intermetallics also finds, with a wide scatter. That changes its energy above the hull only where elemental Sn is a competing phase."], "structure": {"cell": {"a": 13.952, "b": 9.72, "c": 9.802, "beta": 134.32}, "sites": [["Pt", "4e", 0.25, 0.25, 0], ["Sn", "4i", 0.1151, 0, 0.4805], ["Sn", "4i", 0.1843, 0, 0.8382], ["Sn", "8j", 0.0235, 0.3497, 0.6717], ["Sn", "8j", 0.1443, 0.1511, 0.123], ["Sb", "4f", 0.25, 0.25, 0.5]], "relaxed_in": "r²SCAN", "starting_structure": "a calculated one from the Alexandria database"}, "values": {"mean_charges_e": {"Pt": -1.22, "Sn": 0.27, "Sb": -0.4}, "charges_of_unlike_sites_e": {"Sn1": 0.12, "Sn2": 0.42, "Sn3": 0.26, "Sn4": 0.28}, "mean_basin_volumes_Å3": {"Pt": 26.1, "Sn": 29.0, "Sb": 34.0}}, "ground_state": {"method": "r²SCAN", "program": "our DFT code", "energy_above_hull_meV_per_atom": 120, "magnetic_order": "none"}, "run_times": {"this_property": ["Our DFT code, r²SCAN single point with Bader charges (16 atoms, 192 k-points): 29 s on 16 vCPUs (Intel Xeon)."]}}